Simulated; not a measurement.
{"formula": "Zr2AuGa2", "space_group": "P4/mbm", "property": "plasma frequency and Fermi velocity", "method": {"name": "r²SCAN", "program": "The DFT code and BoltzTraP2 26.3.1", "known_error": "In our tests on 28 metals, its plasma frequencies missed the measured ones by 13% in the median and were mostly too high, most of all in the magnets Fe and FeSn, at 1.7 and 2.6 times the measured."}, "notes": ["BoltzTraP2 interpolated the bands from 288 irreducible k-points. The sums over the Fermi surface are at 300 K, without spin–orbit coupling. The plasma frequency is Drude's, unscreened. All electrons are taken to have one mean free path λ, which isn't calculated. Correlations that make electrons heavier are left out."], "structure": {"cell": {"a": 6.617, "c": 4.2}, "sites": [["Zr", "4g", 0.1672, 0.6672, 0], ["Au", "2b", 0, 0, 0.5], ["Ga", "4h", 0.3665, 0.8665, 0.5]], "relaxed_in": "r²SCAN", "starting_structure": "a calculated one from the Alexandria database"}, "values": {"plasma_frequency_eV": 2.56, "rms_fermi_velocity_1e5_m_per_s": 4.08, "resistivity_times_mean_free_path_1e-16_ohm_m2": 31.4, "lowest_plasma_frequency_eV": 1.83, "highest_plasma_frequency_eV": 3.59, "resistivity_times_mean_free_path_along_best_axis_1e-16_ohm_m2": 15.9, "resistivity_times_mean_free_path_along_worst_axis_1e-16_ohm_m2": 61.6}, "ground_state": {"method": "r²SCAN", "program": "dft", "energy_above_hull_meV_per_atom": 5, "magnetic_order": "none"}, "notes_on_the_results": {"notes": ["The plasma frequency is 1.83 eV in the ab plane and 3.59 along c, with a root mean square of 2.56. On their own k-mesh, these sums have 0.28 states per eV and atom at the Fermi level.", "The resistivity times λ is 61.6 × 10⁻¹⁶ Ω m² in the ab plane and 15.9 along c, with a harmonic mean of 31.4."]}, "run_times": {"this_property": ["r²SCAN single point with band energies (10 atoms, 250 k-points, bands at 54 k-points): 19 s on 4 vCPUs (AMD EPYC).", "r²SCAN single point with band energies, 4 runs (10 atoms, 250 k-points): from 9 s (bands at 120 k-points) to 15 s (bands at 320 k-points) on 16 vCPUs (AMD EPYC), summing to 48 s.", "BoltzTraP2, band interpolation and Boltzmann transport, 3 runs (10 atoms, 5 bands): from 3 s (54 irreducible k-points) to 3 s (288 irreducible k-points) on 4 vCPUs (AMD EPYC), summing to 9 s.", "Together these used 15 vCPU-minutes."]}}